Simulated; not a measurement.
{"title": "Ir dissolved in Ta₂C", "series": ["Guests in Ta₂C, between the sites", "Guests in Ta₂C, on the C site", "Guests in Ta₂C, on the Ta site", "Ir in conducting carbides, between the sites", "Ir in conducting carbides, on a metal's site", "Ir in conducting carbides, on a non-metal's site"], "method": "Plane-wave PAW DFT in our DFT code, in a neutral periodic cell of the ideal crystal, of fixed size, at 0 K, with no zero-point energy or spin–orbit coupling. The learned potential PET-OMat-S 1.0 proposed starting structures, and gives none of the values. r²SCAN relaxed them with quicker settings: a 2×2×2 k-mesh, a smearing of 0.2 eV, coarser grids, larger cores for a host's late metals, and plane waves that fade out around 390 eV. r²SCAN's energies are single points at those structures, on a 6×6×6 mesh (interpolated from a coarser one) with that cutoff at 570 eV and a search for lower electronic and magnetic states, and are extrapolated from a smearing of 0.1 eV to none. PBEsol, RPBE and optB86b-vdW gave single points on the coarse mesh, with spin only where r²SCAN has moments and with those structures stretched to each one's own lattice, and take r²SCAN's correction for the mesh. Tantalum has 13 valence electrons.", "definitions": "A solution energy is that of putting one guest atom in the crystal, and is positive where that costs energy. The guest comes from face-centred cubic Ir. A removed host atom goes to a reservoir at either of two limits. Each is where the host meets that pure element (body-centred cubic Ta; diamond) or, if that comes first, where the other element's vacancies cost nothing. Each method has its own limits, which are named as in r²SCAN. These are outer bounds, which ignore antisites, the host's other compounds and any that the guest would form. A relaxation volume is by how much the defect would swell the crystal at a fixed shape (which the bulk modulus also assumes), from the cell's pressure. The strain energy is roughly what that swelling would take off the solution energy, and hasn't been taken off. A route's highest saddle includes the making of any vacancy, and so is its activation energy in equilibrium, along its easiest direction. Routes and sites that aren't listed aren't compared, and may be lower.", "known_errors": "These solution energies haven't been checked against measurements. Interstitials' barriers in compounds haven't been checked against measurements. In compounds, activation energies were on average 51% off the measured ones, and 9 of 10 were too high. That misses our mark for the values. In tests, a final mesh 1.6 times as dense moved 9 solution energies by 0.03 eV on average (0.9% of their size, and 0.06 eV at most). Cells of twice the size moved 15 solution energies by 0.05 eV on average (1.4% of their size, and 0.19 eV at most). VASP in our DFT code's place moved 9 solution energies by 0.01 eV on average (0.3% of their size, and 0.03 eV at most).", "doubts": ["Some of these results are doubtful; see the notes after them."], "host": {"name": "Ta₂C", "structure": "anti-CdI₂ type", "space_group": "P-3m1 (164)", "r²SCAN lattice constants, Å": [3.11, 3.11, 4.942], "r²SCAN bulk modulus, GPa": 270, "supercell": "108 sites, at least 11.85 Å from their images", "formation energy, eV per atom": {"r²SCAN": -0.73, "PBEsol": -0.67, "RPBE": -0.66, "optB86b-vdW": -0.66}, "r²SCAN mean Bader charges, e": {"Ta": 1.0, "C": -2.0}, "r²SCAN chemical potentials, in eV from the pure elements'": {"Ta-rich": {"Ta": 0.0, "C": -2.19}, "C-rich": {"Ta": -1.1, "C": 0.0}}}, "sites": {"on the Ta site": {"solution energy, eV": {"against pure Ta": {"r²SCAN": 2.03, "PBEsol": 1.75, "RPBE": 1.81, "optB86b-vdW": 1.77}, "Ta-rich": {"r²SCAN": 2.03, "PBEsol": 1.75, "RPBE": 1.81, "optB86b-vdW": 1.77}, "C-rich": {"r²SCAN": 0.94, "PBEsol": 0.75, "RPBE": 0.82, "optB86b-vdW": 0.78}}, "agreement": "r²SCAN, PBEsol, RPBE and optB86b-vdW put its value against pure Ta from 1.75 to 2.03 eV, a spread of 14% of r²SCAN's value.", "in r²SCAN": {"guest's nearest atoms' distances, Å": {"C": [2.22, 2.22, 2.22]}, "guest's Bader charge, e": -0.81, "guest's Bader volume, Å³": 19.9, "guest's moment, μB": 0.0, "relaxation volume, Å³": -3.4, "those distances in the perfect crystal, Å": {"C": [2.19, 2.19, 2.19]}, "guest's distance from the site, Å": 0.01, "largest move of a host atom, Å": 0.03, "strain energy of the fixed cell, eV": 0.01, "atoms around the guest (x y z from it, Å)": "C 1.58 -0.91 1.27; C -1.58 -0.91 1.27; C 0.00 1.82 1.27; Ta 0.00 -1.78 -2.42; Ta 1.54 0.89 -2.42; Ta -1.54 0.89 -2.42; Ta 1.53 0.89 2.49; Ta 0.00 -1.77 2.49; Ta -1.54 0.89 2.49; Ta 1.53 2.67 0.01; Ta 3.08 -0.01 0.01; Ta 1.55 -2.66 0.01; Ta -1.55 -2.66 0.01; Ta -1.53 2.67 0.01; Ta -3.08 -0.01 0.01"}}, "on the C site": {"solution energy, eV": {"against pure C": {"r²SCAN": 6.67, "PBEsol": 6.57, "RPBE": 6.25, "optB86b-vdW": 6.45}, "Ta-rich": {"r²SCAN": 4.48, "PBEsol": 4.57, "RPBE": 4.27, "optB86b-vdW": 4.47}, "C-rich": {"r²SCAN": 6.67, "PBEsol": 6.57, "RPBE": 6.25, "optB86b-vdW": 6.45}}, "agreement": "r²SCAN, PBEsol, RPBE and optB86b-vdW put its value against pure C from 6.25 to 6.67 eV, a spread of 6% of r²SCAN's value.", "in r²SCAN": {"guest's nearest atoms' distances, Å": {"Ta": [2.32, 2.32, 2.32, 2.99, 2.99, 2.99]}, "guest's Bader charge, e": -2.01, "guest's Bader volume, Å³": 21.5, "guest's moment, μB": 0.0, "relaxation volume, Å³": 17.8, "those distances in the perfect crystal, Å": {"Ta": [2.19, 2.19, 2.19, 2.19, 2.19, 2.19]}, "guest's distance from the site, Å": 1.22, "largest move of a host atom, Å": 0.53, "strain energy of the fixed cell, eV": 0.18, "atoms around the guest (x y z from it, Å)": "Ta 2.01 -1.16 0.11; Ta -2.01 -1.16 0.11; Ta 0.00 2.32 0.11; Ta 0.00 -1.79 -2.39; Ta -1.56 0.90 -2.39; Ta 1.56 0.90 -2.39; Ta 0.00 -1.78 2.46; Ta -1.54 0.89 2.46; Ta 1.54 0.89 2.46; C -1.60 -2.76 -1.23; C 1.60 -2.76 -1.23; C 3.19 0.00 -1.23; C -3.19 0.00 -1.23; C -1.59 2.76 -1.23; C 1.59 2.76 -1.23"}}, "added, as an interstitial": {"solution energy, eV": {"r²SCAN": 5.45, "PBEsol": 5.15, "RPBE": 5.09, "optB86b-vdW": 5.1}, "agreement": "r²SCAN, PBEsol, RPBE and optB86b-vdW put it from 5.09 to 5.45 eV, a spread of 7% of r²SCAN's value.", "in r²SCAN": {"form": "The guest lies off the sites, 1.3 Å from the nearest. Empty or shared site: C (1.3 Å from the guest). An atom of C (3.6 Å from the guest) lies off the sites, 2.15 Å from an atom of Ta.", "guest's nearest atoms' distances, Å": {"Ta": [2.32, 2.32, 2.32, 2.97, 2.97, 2.97, 3.02, 3.02, 3.02]}, "guest's Bader charge, e": -2.03, "guest's Bader volume, Å³": 21.4, "guest's moment, μB": 0.0, "relaxation volume, Å³": 20.9, "atoms around the guest (x y z from it, Å)": "Ta 2.01 -1.16 0.03; Ta -2.01 -1.16 0.03; Ta 0.00 2.32 0.03; Ta -1.54 0.89 2.38; Ta 1.54 0.89 2.38; Ta 0.00 -1.78 2.38; Ta 1.54 0.89 -2.43; Ta 0.00 -1.78 -2.43; Ta -1.55 0.89 -2.43; C -1.60 2.78 -1.29; C -1.61 -2.77 -1.29; C 3.20 -0.01 -1.29; C 1.61 -2.77 -1.29; C 1.60 2.78 -1.29; C -3.20 -0.01 -1.29", "strain energy of the fixed cell, eV": 0.25}}}, "compared": {"Ta-rich": {"lowest of these sites": {"r²SCAN": "Ta site", "PBEsol": "Ta site", "RPBE": "Ta site", "optB86b-vdW": "Ta site"}, "each route's highest saddle over the guest on its lowest site, eV": {"as an interstitial": {"r²SCAN": 7.1, "PBEsol": 6.97, "RPBE": 6.73, "optB86b-vdW": 6.79}, "by Ta vacancies": {"r²SCAN": 7.65, "PBEsol": 7.69, "RPBE": 7.16, "optB86b-vdW": 7.42}}, "lowest of these routes": {"r²SCAN": "as an interstitial", "PBEsol": "as an interstitial", "RPBE": "as an interstitial", "optB86b-vdW": "as an interstitial"}}, "C-rich": {"lowest of these sites": {"r²SCAN": "Ta site", "PBEsol": "Ta site", "RPBE": "Ta site", "optB86b-vdW": "Ta site"}, "each route's highest saddle over the guest on its lowest site, eV": {"as an interstitial": {"r²SCAN": 8.19, "PBEsol": 7.97, "RPBE": 7.72, "optB86b-vdW": 7.79}, "by Ta vacancies": {"r²SCAN": 6.56, "PBEsol": 6.69, "RPBE": 6.17, "optB86b-vdW": 6.42}}, "lowest of these routes": {"r²SCAN": "by Ta vacancies", "PBEsol": "by Ta vacancies", "RPBE": "by Ta vacancies", "optB86b-vdW": "by Ta vacancies"}}}, "notes_on_the_results": {"doubts": ["The route by Ta vacancies has doubts, which its own record lists."]}, "run_times": ["r²SCAN relaxation of the perfect supercell, in our DFT code (108 atoms): 64 s on 16 vCPUs (AMD EPYC).", "r²SCAN single points at the full cutoff, on the fine mesh with a search for lower electronic states, and on the coarse mesh, in our DFT code (108 atoms): 375 s on 32 vCPUs (AMD EPYC).", "single points in PBEsol, RPBE, optB86b-vdW, in our DFT code (108 atoms): 182 s on 8 vCPUs (Intel Xeon).", "relaxations of a reference crystal or molecule in each functional, in our DFT code, 8 runs (1 to 8 atoms): 8 to 325 s each on 8 vCPUs (AMD EPYC, Intel Xeon).", "a search for single sites' forms with the learned potential PET-OMat-S 1.0, which only proposes structures, 2 runs (108 atoms): 67 to 70 s each on 4 vCPUs (AMD EPYC).", "r²SCAN relaxations of one site, in our DFT code, 2 runs (108 atoms): 215 to 287 s each on 8 vCPUs (AMD EPYC 9755).", "r²SCAN single points at the full cutoff, on the fine mesh with a search for lower electronic states, and on the coarse mesh, in our DFT code, 6 runs (108 to 109 atoms): 36 to 40 s each on one H100.", "single points in PBEsol, RPBE, optB86b-vdW, in our DFT code, 3 runs (108 to 109 atoms): 11 to 28 s each on one H100.", "a search for forms and paths with the learned potential PET-OMat-S 1.0, which only proposes structures (109 atoms): 1,294 s on 8 vCPUs (AMD EPYC).", "a stretch of the search for the lowest path, which is many r²SCAN relaxations and elastic bands, in our DFT code, 2 runs (109 atoms): 286 to 642 s each on one H100.", "a search for forms and paths with the learned potential PET-MAD-S 1.6, which only proposes structures (109 atoms): 2,230 s on 8 vCPUs (Intel Xeon)."]}